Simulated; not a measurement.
{"formula": "CuTiS2", "space_group": "R3m", "property": "orbital make-up of the electronic states", "method": {"name": "r²SCAN, with Löwdin's projections of the states", "program": "our DFT code", "known_error": "In our tests on 61 crystals, our DFT code and VASP agreed within 0.05 eV on a centre and 1 point on a share nine times in ten, but another choice of orbitals often changes a share by 10 to 60% of itself, and typically moves a centre by 0.1 eV, or by 0.3 for an early metal's d and 0.7 for a metal's p."}, "notes": ["Our DFT code projects the states on free atoms' orbitals, made orthogonal by Löwdin's method, and our own script averages over energy, so counts and shares are approximate.", "A shell's centre is the mean energy of the middle 80% of its filled states, over all its element's atoms, and its marks are the means around their 10% and 90% points. Its count includes its share of the bonds, so a formally empty shell has one too.", "Energies are from the Fermi level, and states are counted down to −12 eV, or −17 for Ti 3d and S 3p. A shell may have gaps between its marks, so its centre is a mean and needn't be a level. Weight in a distant band can pull a mark far out, and the centre too.", "Densities of states are of both spins, and are converged to about 5%, except beside narrow peaks and in dips. Those at the Fermi level are averaged over about 0.1 eV, so beside a steep edge they take in its tail.", "The rest of the states lies in shells that aren't named, such as most elements' outer s, or in no orbital, as between the atoms. Most metals' empty p shells aren't projected on, so their neighbours' counts and shares take in part of that weight.", "The remaining notes are on the crystal's structure and ground state.", "Without a U, r²SCAN can turn an insulating sulfide or selenide with moments into a metal, as r²SCAN did GaV₄S₈ in our tests, though most such metals had no gap in HSE06 either.", "r²SCAN can give a metal moments that are too large, or that the real one lacks, and can choose the wrong order."], "structure": {"cell": {"a": 3.416, "c": 19.369}, "sites": [["Cu", "3a", 0, 0, 0], ["Ti", "3a", 0, 0, 0.1452], ["S", "3a", 0, 0, 0.7311], ["S", "3a", 0, 0, 0.887]], "relaxed_in": "r²SCAN", "starting_structure": "a calculated one from the Alexandria database"}, "values": {"filled_shells": {"Cu 3d": {"electrons_per_atom": 9.7, "centre_eV": -2.82, "lower_mark_eV": -4.8, "upper_mark_eV": -1.6}, "Ti 3d": {"electrons_per_atom": 2.8, "centre_eV": -2.81, "lower_mark_eV": -7.9, "upper_mark_eV": -0.5}, "S 3p": {"electrons_per_atom": 4.7, "centre_eV": -4.55, "lower_mark_eV": -6.8, "upper_mark_eV": -1.9}}, "states_at_the_fermi_level_per_eV_per_atom": 0.27, "mean_states_per_eV_per_atom_in_ranges_from_the_fermi_level": {"−1.5 to 0 eV": 0.34, "−0.3 to 0 eV": 0.18, "0 to 0.3 eV": 0.36, "0 to 1.5 eV": 0.42}, "shares_at_the_fermi_level_percent": {"Ti 3d": 70, "S 3p": 11, "Cu 3d": 6, "the rest": 13}, "states_at_the_fermi_level_per_eV_per_atom_of_its_element": {"Cu 3d": 0.062, "Ti 3d": 0.75, "S 3p": 0.059}}, "ground_state": {"method": "r²SCAN", "program": "our DFT code", "energy_above_hull_meV_per_atom": 86, "magnetic_order": "ferromagnetic"}, "notes_on_the_results": {"notes": ["Within 1.5 eV of the Fermi level the density of states, per eV and atom and averaged over about 0.1 eV, is highest (1.20) at the lower end of that range. Within 1.5 eV of the Fermi level it is lowest (0.15) at −0.15 eV."]}, "run_times": {"this_property": ["Our DFT code, r²SCAN single point with density of states (4 atoms, 12×12×12 k-mesh, 22×22×22 k-mesh for the density of states, spin-polarised): 30 s on 16 vCPUs (AMD EPYC)."]}}